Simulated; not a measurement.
{"formula": "Pt4GaAl3", "space_group": "R3", "property": "optical response and colour of a metal", "method": {"name": "r²SCAN", "program": "dft", "known_error": "In our tests on 21 metals, its reflectance near 633 nm missed the measured one by 4 percentage points in the median, but by 19 to 28 in copper, TiN and AuAl₂, and in an earlier test by 38 in VN."}, "notes": ["The spectrum is that of independent particles, without local fields or spin–orbit coupling. The free electrons' damping isn't calculated, but taken as 0.1 eV. The transitions between bands are smeared by 0.1 eV, and their lifetimes, which would smooth peaks and dips, are left out.", "A reflectance is a flat surface's at normal incidence, and the colour is that of its mirror reflection in daylight. They and ε are means over polarisations. The film is free-standing and has that mean ε, and the sunlight is AM1.5G. The sphere is far smaller than the wavelength, and a value for a range is a mean over photon energy.", "The lowest plasmon is taken as the first energy at which ε₁ rises through zero with an ε₂ under 2, or under 5 if that zero is sharp. The strongest peak of energy loss can lie far higher. Over 8 eV ε₁ often grazes zero, so the plasmon can be many eV wide, and another zero could have counted. Its energy hasn't been tested against measurement."], "structure": {"cell": {"a": 6.91, "c": 8.473}, "sites": [["Pt", "3a", 0, 0, 0], ["Pt", "9b", 0.0374, 0.7689, 0.4599], ["Ga", "3a", 0, 0, 0.6889], ["Al", "9b", 0.1054, 0.3972, 0.8968]], "relaxed_in": "r²SCAN", "starting_structure": "a calculated one from the Open Quantum Materials Database"}, "values": {"unscreened_plasma_energy_of_free_electrons_eV": 2.98, "polarisation_of_plasmon_and_onset": "none, as they are those of the mean ε", "lowest_plasmon_eV": 19.73, "interband_onset_eV": null, "reflectance_percent": {"450 nm": 50, "550 nm": 48, "633 nm": 49, "650 nm": 51}, "permittivity_at_633_nm": {"ε1": 3.3, "ε2": 18}, "interband_ε2": {"0.5 eV": 8.5, "0.75 eV": 5.3, "1 eV": 18, "1.25 eV": 50, "1.5 eV": 42, "2 eV": 18, "3 eV": 16, "5 eV": 7.5}, "colour_CIELAB": {"L*": 75, "a*": 1, "b*": -1, "C*": 2}, "sunlight_absorbed_by_an_opaque_piece_percent": 46, "daylight_through_a_10_nm_film_percent": 24, "width_of_hyperbolic_range_eV": 0.0, "absorption_of_a_small_sphere_in_water_um2_per_um3": {"400 to 700 nm": 13, "700 to 1350 nm": 3.1}, "mean_interband_ε2_from_800_to_2500_nm": 26}, "ground_state": {"method": "r²SCAN", "program": "dft", "energy_above_hull_meV_per_atom": 10, "magnetic_order": "none"}, "notes_on_the_results": {"notes": ["The mean ε₁ first rises through zero at 0.52 eV, but with an ε₂ of 14 that is too damped to count as a plasmon. The lowest zero that is sharp, or has little loss, is the plasmon at 19.73 eV.", "Up to 8 eV, the mean ε₂ of the transitions between bands has a local peak of 49 at 1.3 eV. It is already over 1 at 0.3 eV, the lowest energy that is looked at, so no onset is given. A clear window, in which it stays under 1 just above the plasmon, is looked for only where the plasmon lies under 5 eV.", "The absorption of a small sphere of it in water has no strong, clear peak between 0.5 and 5 eV, but rises to 58 μm² per μm³ by 5 eV. The sphere's plasmon needs ε₁ near −3.5 and a small ε₂.", "From 3.11 eV to 3.56 eV, ε₁ is negative for one polarisation and positive for another, and that is the widest of several such stretches. But to count as hyperbolic it has to be larger in size than ε₂ in both, and no such range is 0.05 eV wide. Within that stretch it comes nearest at 3.20 eV, where ε is 0.91 + 16i across c and −0.95 + 16i along c."]}, "run_times": {"this_property": ["r²SCAN single point with independent-particle optics (8 atoms, 500 k-points, 106 bands, k·p interpolation between the k-points): 91 s on 4 vCPUs (AMD EPYC)."]}}